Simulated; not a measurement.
{"formula": "ZnS", "space_group": "P6_3mc", "property": "point defect", "of": {"defect": "Cl on S's site", "site": ["S", "2b", "1/3", "2/3", 0.8438]}, "method": {"name": "HSE06 supercell at one k-point, with the atoms held where r²SCAN left them after a search in PBEsol, and corrected for its size", "program": "VASP 6.6.1, with our DFT code for the band gap and the permittivities, and pydefect 0.10.1 for the correction", "known_error": "Twenty donors' levels were 0.13 eV from measured ones on average, but the eight deeper than 0.1 eV were 0.3 off and the worst 1.2."}, "notes": ["Only the nearest neighbours are listed, so longer bonds may be left out.", "The remaining notes are on the crystal's structure and ground state.", "The gap in r²SCAN is typically 20 to 30% too narrow, by our tests."], "caution": "Some of these results are doubtful; see the notes after them.", "values": {"host_band_gap_eV": 3.39, "stable_charges": [1, 0], "transition_levels": [{"charges": "+1/0", "above_valence_band_eV": 3.35, "below_conduction_band_eV": 0.04, "kind": "shallow donor"}]}, "measured": ["Measured on ZnS (phase not stated): defect level below the conduction band 0.1 eV (for Cl, donor, Cl on S site).", "Measured on ZnS (phase not stated): defect level below the conduction band 100 meV (for Cl, donor, anion site)."], "structure": {"cell": {"a": 3.81, "c": 24.913}, "sites": [["Zn", "2a", 0, 0, 0], ["Zn", "2b", "1/3", "2/3", 0.1249], ["Zn", "2b", "1/3", "2/3", 0.3751], ["Zn", "2b", "1/3", "2/3", 0.75], ["S", "2a", 0, 0, 0.0937], ["S", "2b", "1/3", "2/3", 0.2186], ["S", "2b", "1/3", "2/3", 0.4688], ["S", "2b", "1/3", "2/3", 0.8438]], "relaxed_in": "r²SCAN", "starting_structure": "a measured one from the Crystallography Open Database"}, "ground_state": {"method": "r²SCAN", "program": "our DFT code", "energy_above_hull_meV_per_atom": 0, "magnetic_order": "none"}, "notes_on_the_results": {"notes": ["Charges from +1 to −1 were calculated, in a supercell of 112 atoms whose images lie 10.1 Å apart. There, at one mean-value k-point, away from Γ, VASP relaxed eleven defect structures with PBEsol, and then, with r²SCAN, the best at each charge that the defect held. A relaxation stops, often at its first step in the second functional, once it is predicted to gain under 4 meV more in the first or 8 meV in the second, and that gain is counted. One that runs out of steps may have up to 50 meV left. The size correction (after Kumagai and Oba) uses a static permittivity of 8.5 to 8.6 by axis. Of three sites it is on the one that is lowest at a charge of +1, by 0.02 and 0.03 eV in PBEsol. Its other charges were started only there, and on another site its levels may differ. Of the four sites that S has, only three were calculated.", "VASP then ran HSE06 on three of the defect's structures and on the perfect cell, with the atoms held. Those are the states that were stable in r²SCAN or might become so, and the hybrid hasn't tested any other charge. The valence-band top is the perfect cell's highest level, moved by r²SCAN's step from its k-point to the true top, and the gap of 3.4 eV is HSE06's by our DFT code.", "As the Fermi level rises through the gap, the defect's charge goes from +1 to 0. (+1/0) is shallow: no deeper state of its electron was found, and a hydrogen-like model with a calculated band mass of 0.2 free-electron masses binds it by roughly 0.038 eV. No negative state was found to be stable in the gap (though the crossing (+1/−1) lies only 0.05 eV inside the conduction band).", "Counting from the valence-band top, the study from r²SCAN's energies, in the same gap, has (+1/0) shallow, about 0.038 eV from the conduction-band bottom by a hydrogen-like model; (0/−1) at 3.36 eV.", "At a charge of +1, it has 4 Zn at 2.56 to 2.60 Å, where S had 4 Zn at 2.33 Å.", "At a charge of −1 the extra electrons spread widely from each of the search's usual starting structures that settled in PBEsol, whose conduction band lies too low. So four distorted starting structures were relaxed again at a k-point where that band lies 0.66 eV higher. The lowest structure that kept those electrons localised was relaxed in r²SCAN at the usual k-point, and kept them there too.", "A shallow level's depth isn't the hybrid's own, since the model takes its mass and permittivity from the study in r²SCAN. HSE06 often makes so wide a gap too narrow, by a few tenths of an eV or, in the widest, by over 2 eV, so levels may lie further from one edge or both than is given, and one just inside the true gap may be missed.", "Another form of this crystal is 1 meV per atom lower, so this one may be unstable to a distortion that this supercell can't hold."]}, "run_times": {"this_property": ["Our DFT code, r²SCAN single point (16 atoms, 36 k-points): 8 s on 4 vCPUs (Intel Xeon 6975P-C).", "Our DFT code, HSE06 single point (16 atoms, 36 k-points): 28 s on 16 vCPUs (AMD EPYC).", "Our DFT code, r²SCAN single point with band energies (16 atoms, 128 k-points, bands at 4 k-points): 19 s on 4 vCPUs (Intel Xeon 6975P-C).", "Our DFT code, r²SCAN DFPT Γ-point phonons, permittivity and Born charges with their ground state (16 atoms, 98 k-points, further k-points of its own for the field's response): 97 s on 16 vCPUs (AMD EPYC).", "pydefect, finite-size charge corrections, 19 runs: 2 to 12 s each on 4 vCPUs, summing to 72 s.", "Its runs, timed or not, include those on the perfect crystal, and the semilocal search for the defect's structures."]}}